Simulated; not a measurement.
{"formula": "Ca3GaSn12", "space_group": "P4/mmm", "property": "Mössbauer parameters", "of": {"nucleus": "119Sn"}, "method": {"name": "r²SCAN", "program": "dft", "known_error": "In our tests its isomer shifts missed 27 measured ones by 0.12 mm/s on average, and its splittings were typically a quarter off, and too large for tin(II)."}, "notes": ["The parameters are for atoms at rest. Velocities are for the γ ray of 23.87 keV. The splitting has the sign of eQVzz, for the excited level's tabulated quadrupole moment Q of −132 mb (Stone, IAEA, INDC(NDS)-0833, 2021). A site's number counts its element's sites in the structure's order.", "The isomer shift is against CaSnO₃ or SnO₂, from the density at the nucleus by a straight line that is fitted to the measured shifts of 27 sites. How well it ranks similar crystals hasn't been tested.", "Spin–orbit coupling is left out, which can move the gradients at and beside Sn. In our tests it moved some heavy elements' by next to nothing, and Bi's in Bi₂Se₃ by over half.", "The remaining notes are on the crystal's structure and ground state.", "r²SCAN puts grey tin, the reference for Sn, about 0.1 eV per atom too far below white tin, the metal (against the real difference in Mehl et al., arXiv:2010.07168). So a metal's formation energy can be about 0.1 eV too high for each Sn atom, as our fit to measured intermetallics also finds, with a wide scatter. That changes its energy above the hull only where elemental Sn is a competing phase."], "values": {"sites": {"Sn1": {"isomer_shift_mm_per_s": 2.59, "quadrupole_splitting_mm_per_s": -1.04, "Vzz_1e21_V_per_m2": 12.6, "asymmetry": 0, "Vzz_axis": "along c"}, "Sn2": {"isomer_shift_mm_per_s": 2.87, "quadrupole_splitting_mm_per_s": 0.06, "Vzz_1e21_V_per_m2": -0.67, "asymmetry": 0, "Vzz_axis": "along c"}, "Sn3": {"isomer_shift_mm_per_s": 2.59, "quadrupole_splitting_mm_per_s": -1.26, "Vzz_1e21_V_per_m2": 15.2, "asymmetry": 0, "Vzz_axis": "along c"}, "Sn4": {"isomer_shift_mm_per_s": 2.57, "quadrupole_splitting_mm_per_s": -1.07, "Vzz_1e21_V_per_m2": 13.0, "asymmetry": 0.06, "Vzz_axis": "at right angles to c"}, "Sn5": {"isomer_shift_mm_per_s": 2.72, "quadrupole_splitting_mm_per_s": -0.55, "Vzz_1e21_V_per_m2": 6.69, "asymmetry": 0.05, "Vzz_axis": "at right angles to c"}}, "mean_isomer_shift_mm_per_s": 2.65}, "structure": {"cell": {"a": 4.711, "c": 18.992}, "sites": [["Ca", "1a", 0, 0, 0], ["Ca", "2g", 0, 0, 0.2493], ["Ga", "1b", 0, 0, 0.5], ["Sn", "1c", 0.5, 0.5, 0], ["Sn", "1d", 0.5, 0.5, 0.5], ["Sn", "2h", 0.5, 0.5, 0.2534], ["Sn", "4i", 0, 0.5, 0.1253], ["Sn", "4i", 0, 0.5, 0.3794]], "relaxed_in": "r²SCAN", "starting_structure": "a calculated one from the Alexandria database"}, "ground_state": {"method": "r²SCAN", "program": "dft", "energy_above_hull_meV_per_atom": 120, "magnetic_order": "none"}, "notes_on_the_results": {"notes": ["At Sn1, a coarser mesh of k-points changes the quadrupole splitting by 0.07 mm/s.", "By Löwdin's projections, Sn1's valence shell holds 1.57 s and 2.54 p electrons, of which the p orbital along the axis of Vzz holds 0.73 electrons, and the two across it 0.91 each on average; Sn3's valence shell holds 1.58 s and 2.57 p electrons, of which the p orbital along the axis of Vzz holds 0.71 electrons, and the two across it 0.93 each on average; Sn4's valence shell holds 1.57 s and 2.56 p electrons, of which the p orbital along the axis of Vzz holds 0.73 electrons, and the two across it 0.91 each on average. These counts move charge from anions to cations, so they compare only between sites with like neighbours, and to about 0.03 electron. In our tests such counts followed large changes of a gradient, but not always those of about 10%. In a few test crystals an s electron was worth about +3.6 mm/s of shift, and a p electron −0.4."]}, "run_times": {"this_property": ["r²SCAN single point with electric field gradients, 2 runs (16 atoms): 6 s (256 k-points) and 22 s (484 k-points) on 16 vCPUs.", "r²SCAN single point (16 atoms, 512 k-points): 17 s on 16 vCPUs (AMD EPYC).", "Together these used 12 vCPU-minutes."]}}